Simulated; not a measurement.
{"formula": "LaNbO4", "space_group": "P2/c", "property": "effective masses", "method": {"name": "r²SCAN without spin–orbit coupling or phonons, as the bare bands' conductivity masses, averaged over each edge's carriers at 300 K", "program": "The DFT code and BoltzTraP2 26.3.1", "known_error": "In our tests against HSE06 with spin–orbit coupling, r²SCAN's mean masses were 8% off for the electrons of 12 semiconductors and 13% off for the holes of nine, which were mostly too light."}, "notes": ["A carrier's mass is the harmonic mean over directions.", "The distance to the next band is the least at one k-point, among the states within 0.1 eV of the edge.", "Coordinates of k are in the reciprocal axes of the conventional cell.", "The remaining notes are on the crystal's structure and ground state.", "In a wide-gap oxide of Ti, V, Nb, Ta, Mo or W, the gap in r²SCAN is typically 0 to 15% below the measured edge of absorption, by our tests."], "caution": "The crystal's structure or ground state is in some doubt; see the notes after the results.", "values": {"electron_mass_mₑ": 2.1, "electron_masses_by_direction_mₑ": {"at 40° from c": 1.4, "along b": 2.5, "at 40° from the normal to the bc plane": 2.8}, "electron_density_of_states_mass_mₑ": 3.2, "effective_density_of_conduction_states_at_300_K_per_cm3": 1.4e+20, "conduction_bottom_at": "near k = (0.36, 0.5, 0.33)", "distance_to_the_next_conduction_band_eV": 0.05, "hole_mass_mₑ": 2.3, "hole_masses_by_direction_mₑ": {"at 39° from c": 1.6, "along b": 2.8, "at 39° from the normal to the bc plane": 3.0}, "hole_density_of_states_mass_mₑ": 2.3, "effective_density_of_valence_states_at_300_K_per_cm3": 8.8e+19, "valence_top_at": "Γ", "distance_to_the_next_valence_band_eV": 0.21}, "structure": {"cell": {"a": 5.299, "b": 5.711, "c": 5.496, "beta": 95.76}, "sites": [["La", "2e", 0, 0.2396, 0.25], ["Nb", "2f", 0.5, 0.69, 0.25], ["O", "4g", 0.2627, 0.0981, 0.6105], ["O", "4g", 0.275, 0.4393, 0.9834]], "relaxed_in": "r²SCAN", "starting_structure": "a calculated one from the Alexandria database"}, "ground_state": {"method": "r²SCAN", "program": "dft", "energy_above_hull_meV_per_atom": 7, "magnetic_order": "none"}, "notes_on_the_results": {"notes": ["The remaining notes are on the crystal's structure and ground state.", "The crystal lies 7 meV per atom above another structure of this formula, a measured one (COD 1525401) in space group C2/c."]}, "run_times": {"this_property": ["r²SCAN single point with band energies, 5 runs (12 atoms, 60 k-points): from 7 s (bands at 102 k-points) to 12 s (bands at 320 k-points) on 16 vCPUs (AMD EPYC), summing to 51 s.", "r²SCAN single point with band energies (12 atoms, 60 k-points, bands at 1 k-point): 5 s on 4 vCPUs (AMD EPYC).", "BoltzTraP2, band interpolation and Boltzmann transport (12 atoms, 5 bands, 609 irreducible k-points): 12 s on 4 vCPUs (AMD EPYC).", "Together these used 15 vCPU-minutes."]}}